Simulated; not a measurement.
{"formula": "Y2BiFeO7", "space_group": "Imma", "property": "effective masses", "method": {"name": "r²SCAN+U without spin–orbit coupling or phonons, as the bare bands' conductivity masses, averaged over each edge's carriers at 300 K", "program": "The DFT code and BoltzTraP2 26.3.1", "known_error": "We have no test on magnets, whose masses depend strongly on the functional and the U."}, "notes": ["A carrier's mass is the harmonic mean over directions.", "The distance to the next band is the least at one k-point, among the states within 0.1 eV of the edge.", "Spin–orbit coupling on its heavy atoms can change the masses markedly.", "The moments are held in their order, which a real crystal may have lost at 300 K. Another order, even of nearly the same energy, can halve or double a heavy mass.", "These masses can depend strongly on the U, and with the same U two codes differed by a quarter in one of our tests. Real carriers in such a crystal may hop as small polarons, which are left out.", "Coordinates of k are in the reciprocal axes of the conventional cell.", "The remaining notes are on the crystal's structure and ground state.", "In our tests on oxides, the gap in r²SCAN with a U missed measured ones by 0.5 eV on average, and was about as often too wide as too narrow.", "r²SCAN+U can choose the wrong magnetic order, or give one to a crystal that really has none."], "caution": "Some of these results are doubtful; see the notes after them.", "values": {"electron_mass_mₑ": 0.57, "electron_masses_by_direction_mₑ": {"along a": 0.45, "along c": 0.62, "along b": 0.69}, "electron_density_of_states_mass_mₑ": 0.55, "effective_density_of_conduction_states_at_300_K_per_cm3": 1e+19, "conduction_bottom_at": "Γ", "distance_to_the_next_conduction_band_of_its_spin_eV": 1.1, "hole_mass_mₑ": 2.2, "hole_masses_by_direction_mₑ": {"along a": 1.4, "along b": 1.8, "along c": 12}, "hole_density_of_states_mass_mₑ": 4.0, "effective_density_of_valence_states_at_300_K_per_cm3": 2e+20, "valence_top_at": "near k = (0.48, 0.44, 0.47)", "distance_to_the_next_valence_band_of_its_spin_eV": 0.48}, "structure": {"cell": {"a": 7.291, "b": 7.432, "c": 10.373}, "sites": [["Y", "4a", 0, 0, 0], ["Y", "4c", 0.25, 0.25, 0.25], ["Bi", "4b", 0, 0, 0.5], ["Fe", "4d", 0.25, 0.25, 0.75], ["O", "4e", 0, 0.25, 0.1243], ["O", "4e", 0, 0.25, 0.4034], ["O", "4e", 0, 0.25, 0.8293], ["O", "16j", 0.2165, 0.0379, 0.6265]], "relaxed_in": "r²SCAN+U (U = 2.5 eV on Fe)", "starting_structure": "a guess, made by putting other elements into another crystal's structure, and relaxing or resizing it with learned potentials"}, "ground_state": {"method": "r²SCAN+U", "program": "dft", "energy_above_hull_meV_per_atom": 20, "magnetic_order": "antiferromagnetic"}, "notes_on_the_results": {"notes": ["The gap of these bands, 1.09 eV, is well under HSE06's, 1.93, but HSE06 can overstate the gaps of such compounds, so either may be the nearer."]}, "run_times": {"this_property": ["r²SCAN+U single point with band energies, 7 runs (22 atoms, 5×5×5 k-mesh, spin-polarised): from 17 s (bands at 1 k-point) to 94 s (bands at 294 k-points) on 16 vCPUs (AMD EPYC), summing to 5.2 min.", "BoltzTraP2, band interpolation and Boltzmann transport (22 atoms, 4 bands, 619 irreducible k-points): 32 s on 4 vCPUs (AMD EPYC).", "Together these used 85 vCPU-minutes."]}}